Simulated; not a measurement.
{"formula": "PrPt3B", "space_group": "P4mm", "property": "Bader charges", "method": {"name": "r²SCAN, with Bader's analysis of the density", "program": "our DFT code", "known_error": "In our tests on ten compounds of lanthanides with 4f in the core, our DFT code's charge on the lanthanide was 0.03 to 0.08 e higher than VASP's, and no other element's differed by more."}, "notes": ["Sites are numbered by element in the order of the structure's list, and are given only where an element's atoms differ by 0.05 e or more.", "A Bader charge is not an oxidation state: in a salt it's usually smaller, and in an alloy it also counts how the atoms share the space.", "Our own script averages the atoms' charges, and gives any maximum of the density on a bond between two like atoms of a non-metal or metalloid to those atoms.", "Electrons between the atoms, as in an electride, count as an atom's unless the density has a maximum there.", "The values leave out spin–orbit coupling.", "The remaining notes are on the crystal's structure and ground state.", "Pr is calculated as trivalent, with its 4f electrons held in the core, so their moment and levels are left out. Its PAW file is pslibrary's, regenerated with an added f projector that was set by agreement with VASP.", "The ground state's values with spin–orbit coupling are our DFT code's without it, plus the changes that VASP finds in r²SCAN, since our DFT code can't add it with our PAW files that hold 4f electrons in the core."], "values": {"mean_charges_e": {"Pr": 1.77, "Pt": -0.69, "B": 0.31}, "charges_of_unlike_sites_e": {"Pt1": -0.92, "Pt2": -0.58}, "mean_basin_volumes_Å3": {"Pr": 17.2, "Pt": 19.6, "B": 7.0}}, "structure": {"cell": {"a": 4.036, "c": 5.092}, "sites": [["Pr", "1a", 0, 0, 0], ["Pt", "1b", 0.5, 0.5, 0.116], ["Pt", "2c", 0.5, 0, 0.5165], ["B", "1b", 0.5, 0.5, 0.7028]], "relaxed_in": "r²SCAN", "starting_structure": "a measured one from the Crystallography Open Database"}, "ground_state": {"method": "r²SCAN", "program": "our DFT code", "energy_above_hull_meV_per_atom": 0, "magnetic_order_without_4f_moments": "none"}, "run_times": {"this_property": ["Our DFT code, r²SCAN single point with Bader charges (5 atoms, 1,008 k-points): 19 s on 4 vCPUs (AMD EPYC)."]}}